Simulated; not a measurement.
{"formula": "Ba3MgIr2O9", "space_group": "P-3m1", "property": "magnetic ground state among collinear orders", "method": {"name": "r²SCAN", "program": "The DFT code, and the DFT code for spin–orbit coupling, in r²SCAN's locally collinear form", "known_error": "On oxides and halides that come out as metals without a U in our tests, it told rightly whether a magnet has a net moment or is an antiferromagnet in 25 of 44, and gave moments to 32 of 38 that have no magnetic order. Its competing phases and elements may have used any of our builds. Put on one zero, their energies agreed within 0.13 meV per atom in nine of ten, but about one magnetic run in fifty ended in another state."}, "notes": ["The moments are spins alone, and a site's is that within a sphere whose radius is about 0.4 of its atom's shortest bond. That holds only a third to three quarters of a 4d or 5d ion's spin.", "A label such as O1 counts that element's sites, in the structure's order.", "The values with spin–orbit coupling rest on a further run, with no atom moved and the spins started along c. All the others leave it out.", "Without a U, r²SCAN can turn an insulating oxide or halide with moments into a metal.", "The magnetic orders were compared without spin–orbit coupling, which is strong on Ir, and can change which is lowest.", "r²SCAN can give a metal moments that are too large, or that the real one lacks, and can choose the wrong order."], "caution": "Some of these results are doubtful; see the notes after them.", "structure": {"cell": {"a": 5.705, "c": 6.996}, "sites": [["Ba", "1a", 0, 0, 0], ["Ba", "2d", "1/3", "2/3", 0.3388], ["Mg", "1b", 0, 0, 0.5], ["Ir", "2d", "1/3", "2/3", 0.833], ["O", "3e", 0.5, 0, 0], ["O", "6i", 0.1726, 0.8274, 0.6748]], "relaxed_in": "r²SCAN", "starting_structure": "a calculated one from the Alexandria database"}, "values": {"magnetic_order": "antiferromagnetic", "kind_of_order_is_decided_in_this_method": true, "net_moment_μB_per_formula_unit": 0.0, "site_moments_μB": {"Ir": [0.78, -0.78], "O1": [0.22, -0.22], "O2": [0.13, -0.13]}, "with_spin_orbit": {"sizes_of_spin_moments_μB": {"Ir": 0.72, "O": {"from": 0.12, "to": 0.2}}}, "without_it_on_the_same_k_points": {"sizes_of_spin_moments_μB": {"Ir": 0.79, "O": {"from": 0.13, "to": 0.22}}}, "list_of_orders": [{"order": "parallel spins", "energy_meV_per_magnetic_atom": 0}, {"order": "the ground state's order (spins opposed in none of the Ir–Ir pairs at 4.04 Å and 1/3 at 5.71 Å)", "energy_meV_per_magnetic_atom": 1.0}, {"order": "spins opposed in 1/6 of the Ir–Ir pairs at 4.04 Å and 1/3 at 5.71 Å", "energy_meV_per_magnetic_atom": 21}, {"order": "spins opposed in 1/3 of the Ir–Ir pairs at 4.04 Å and 5/9 at 5.71 Å", "energy_meV_per_magnetic_atom": 61}, {"order": "spins opposed in all of the Ir–Ir pairs at 4.04 Å and none at 5.71 Å (0.6 μB on Ir)", "energy_meV_per_magnetic_atom": 134}]}, "ground_state": {"method": "r²SCAN", "program": "The DFT code, and the DFT code for spin–orbit coupling, in r²SCAN's locally collinear form", "energy_above_hull_meV_per_atom": 9}, "notes_on_the_results": {"notes": ["By their coarse meshes of k-points, the list's energies can be several meV off.", "Spins are parallel out to 4.04 Å, and opposed in 1/3 of the Ir–Ir pairs at 5.71 Å and in 2/5 at 6.99 Å. The spins form (001) layers 2.3 to 4.7 Å apart, two up and two down. The pairs that O bridges at over 140° are Ir–O–Ir at 4.04 Å (180°), all parallel.", "This is the lowest state found from ten collinear starts. The list's distances and energies, per Ir, are from rougher runs with fewer k-points, on the structure relaxed from parallel spins. With the full k-points, and relaxed only where that promised a gain, this state lies 6.8 meV per Ir below parallel spins. Relaxing this order promised next to no gain, so its structure is the one to which the parallel start relaxed. The list leaves out further states, from +63 up.", "The Ir ions lie on a symmetry axis and, by a rough count from the net moment, may have their d level partly filled, and no run started from a Jahn–Teller distortion that alternates from ion to ion. So r²SCAN could have missed a gap that needs such a distortion, or an order of the orbitals or charges.", "Spin–orbit coupling takes the ground state's density of states at the Fermi level from 0.17 to 0.22 per eV per atom.", "By the formula's charges, its Ir has four 5d electrons, and in an octahedron spin–orbit coupling usually leaves such an ion with no moment (J = 0). So the real crystal may well have no moments on Ir, and no order of them. In our tests K₂OsBr₆ and Ba₂YIrO₆ kept their moments even with the coupling, though both are really non-magnetic (Warzanowski et al., doi:10.1103/PhysRevB.108.125120, 2023; and Hammerath et al., arXiv:1707.06027, 2017).", "With spin–orbit coupling, Ir's spin density can point many ways within each atom, and r²SCAN has no unique form for that. The run with it takes the locally collinear form, which follows the spin's direction at each point. The gap and Ir's spin can depend strongly on that choice, and on the code. The projected form, which is the DFT code's default and takes only the spin along one axis, tends to give narrower gaps, and the multicollinear form wider ones. None is known to be the most accurate.", "The integral of the spin density's size, whatever its direction, is 3.67 μB per formula unit with the coupling and 4.02 without it."]}}